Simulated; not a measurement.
{"formula": "Sn2Se2S", "space_group": "Cmc2_1", "property": "Bader charges", "method": {"name": "r²SCAN+rVV10, with Bader's analysis of the density", "program": "our DFT code", "known_error": "In our tests on over 100 crystals, our DFT code's and VASP's mean charges of an element differed by 0.01 e in the median, and by about 0.3 e at most, in perchlorates, where our DFT code's match a calculation with all the electrons."}, "notes": ["Sites are numbered by element in the order of the structure's list, and are given only where an element's atoms differ by 0.05 e or more.", "A Bader charge is not an oxidation state: in a salt it's usually smaller, and in an alloy it also counts how the atoms share the space.", "Our own script averages the atoms' charges, and gives any maximum of the density on a bond between two like atoms of a non-metal or metalloid to those atoms.", "Electrons between the atoms, as in an electride, count as an atom's unless the density has a maximum there.", "The values leave out spin–orbit coupling."], "values": {"mean_charges_e": {"Sn": 1.08, "Se": -0.63, "S": -0.91}, "charges_of_unlike_sites_e": {"Sn1": 1.04, "Sn2": 1.12, "Se1": -0.83, "Se2": -0.43}, "mean_basin_volumes_Å3": {"Sn": 20.8, "Se": 28.1, "S": 26.5}}, "structure": {"cell": {"a": 3.988, "b": 22.646, "c": 5.509}, "sites": [["Sn", "4a", 0, 0.097, 0], ["Sn", "4a", 0, 0.3052, 0.0019], ["Se", "4a", 0, 0.2956, 0.502], ["Se", "4a", 0, 0.4878, 0.4974], ["S", "4a", 0, 0.1145, 0.5023]], "relaxed_in": "r²SCAN+rVV10", "starting_structure": "a calculated one from the Alexandria database"}, "ground_state": {"method": "r²SCAN+rVV10", "program": "our DFT code", "energy_above_hull_meV_per_atom": 124, "magnetic_order": "none"}, "notes_on_the_results": {"notes": ["The remaining notes are on the crystal's structure and ground state.", "The crystal's structure is within 0.1 Å of space group Cmcm."]}, "run_times": {"this_property": ["Our DFT code, r²SCAN+rVV10 single point with Bader charges (10 atoms, 400 k-points): 20 s on 16 vCPUs (Intel Xeon)."]}}